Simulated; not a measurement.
{"formula": "Lu5In3", "space_group": "P6_3/mcm", "property": "relaxed structure and ground state", "method": {"name": "BLYP", "program": "dft", "in_general": "The crystal is relaxed with density functional theory in a plane-wave PAW code, using BLYP, a GGA functional, with spin. DFT starts from a learned potential's guess (PET-MAD or PET-OMat) where that lies near the starting structure, and from the starting structure too where the guess goes far. A few collinear magnetic orders are tried wherever a moment survives, and the relaxation keeps the starting symmetry unless such an order lowers it. All this is at 0 K, for perfectly ordered crystals, without zero-point energy, spin–orbit coupling, a Hubbard U or long-range dispersion forces."}, "values": {"volume_Å3_per_atom": 28.27, "density_g_per_cm3": 8.95, "formation_energy_eV_per_atom": -0.289, "band_gap_eV": 0.0, "magnetic_order": "none"}, "structure": {"cell": {"a": 8.951, "c": 6.52}, "sites": [["Lu", "4d", "1/3", "2/3", 0], ["Lu", "6g", 0.2336, 0, 0.25], ["In", "6g", 0.5988, 0, 0.25]], "relaxed_in": "BLYP", "starting_structure": "a calculated one from the Materials Project", "before_relaxation": {"space_group": "P6_3/mcm", "cell": {"a": 8.863, "c": 6.501}, "sites": [["Lu", "4d", "1/3", "2/3", 0], ["Lu", "6g", 0.2491, 0, 0.25], ["In", "6g", 0.6073, 0, 0.25]]}}, "notes_on_the_results": {"notes": ["Relaxed Lu₅In₃: space group P6_3/mcm, 16 atoms in the primitive cell, 28.27 Å³ per atom, 8.95 g/cm³", "Neighbours: Lu1 has 6 In at 3.18 Å and 8 Lu (2 at 3.26 and 6 at 3.88 Å). Lu2 has 5 In (2 at 3.12, 1 at 3.27 and 2 at 3.59 Å) and 10 Lu (2 at 3.62, 4 at 3.87 and 4 at 3.88 Å). In has 9 Lu at 3.12 to 3.59 Å and 2 In at 3.71 Å.", "Formation energy: −0.289 eV per atom, from hcp Lu (space group P6_3/mmc) and tetragonal In (space group I4/mmm).", "Magnetism: no moments. No lower state came from starting with parallel or opposed spins.", "Band gap (BLYP): none, so it is a metal. The density of states at the Fermi level, averaged over about 0.1 eV, is 1.20 per eV per atom."]}, "run_times": {"this_calculation": ["BLYP single point, 12 runs (16 atoms): from 21 s to 99 s (both of those: 96 k-points, spin-polarised, light settings) on 4 vCPUs, summing to 8.8 min.", "BLYP single point, 4 runs (spin-polarised, light settings): from 16 s to 51 s (both of those: 32 atoms, 48 k-points) on 16 vCPUs, summing to 2.1 min.", "BLYP relaxation (16 atoms, 150 k-points, 5 steps): 12 s on 16 vCPUs (AMD EPYC).", "BLYP single point with band energies (16 atoms, 150 k-points, bands at 68 k-points): 14 s on 16 vCPUs (AMD EPYC).", "Together these used 76 vCPU-minutes."]}}